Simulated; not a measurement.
{"formula": "BaSrNH", "space_group": "R3m", "property": "effective masses", "method": {"name": "r²SCAN without spin–orbit coupling or phonons, as the bare bands' conductivity masses, averaged over each edge's carriers at 300 K", "program": "The DFT code and BoltzTraP2 26.3.1", "known_error": "We have no test on bands as narrow as its holes', whose masses depend strongly on the functional, and whose real carriers often hop as small polarons, while in our tests the electrons' masses of 12 semiconductors were 8% off HSE06's."}, "notes": ["A carrier's mass is the harmonic mean over directions.", "The distance to the next band is the least at one k-point, among the states within 0.1 eV of the edge.", "Coordinates of k are in the reciprocal axes of the conventional cell.", "The remaining notes are on the crystal's structure and ground state.", "The gap in r²SCAN is typically 20 to 30% too narrow, by our tests."], "caution": "Some of these results are doubtful; see the notes after them.", "structure": {"cell": {"a": 3.883, "c": 20.001}, "sites": [["Ba", "3a", 0, 0, 0], ["Sr", "3a", 0, 0, 0.4771], ["N", "3a", 0, 0, 0.7404], ["H", "3a", 0, 0, 0.2254]], "relaxed_in": "r²SCAN", "starting_structure": "a calculated one, made by putting other elements into a structure from the Materials Project or the Crystallography Open Database and relaxing it with the learned potential PET-OMat"}, "values": {"electron_mass_mₑ": 1.3, "electron_masses_by_direction_mₑ": {"in the ab plane": 1.1, "along c": 2.3}, "electron_density_of_states_mass_mₑ": 3.1, "effective_density_of_conduction_states_at_300_K_per_cm3": 1.4e+20, "conduction_bottom_at": "zone-boundary point k = (0, 0.5, 1)", "distance_to_the_next_conduction_band_eV": 0.81, "hole_mass_mₑ": 4.9, "hole_masses_by_direction_mₑ": {"in the ab plane": 4.5, "along c": 5.9}, "hole_density_of_states_mass_mₑ": 11, "effective_density_of_valence_states_at_300_K_per_cm3": 9.4e+20, "valence_top_at": "near k = (0.25, 0.25, 1.5)", "distance_to_the_next_valence_band_eV": 0.02}, "ground_state": {"method": "r²SCAN", "program": "dft", "energy_above_hull_meV_per_atom": 9, "magnetic_order": "none"}, "notes_on_the_results": {"notes": ["HSE06 puts the conduction bottom at zone-boundary point k = (0.5, 0, 0.5), so the electrons' masses may differ from these."]}, "run_times": {"this_property": ["r²SCAN single point with band energies, 6 runs (4 atoms, 108 k-points): from 4 s (bands at 1 k-point) to 13 s (bands at 320 k-points) on 4 vCPUs (Intel Xeon), summing to 58 s.", "BoltzTraP2, band interpolation and Boltzmann transport (4 atoms, 4 bands, 562 irreducible k-points): 6 s on 4 vCPUs (AMD EPYC).", "Together these used 4.3 vCPU-minutes."]}}